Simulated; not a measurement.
{"formula": "Y4CoZn", "space_group": "C2/c", "property": "Bader charges", "method": {"name": "r²SCAN, with Bader's analysis of the density", "program": "our DFT code", "known_error": "In our tests on over 100 crystals, our DFT code's and VASP's mean charges of an element differed by 0.01 e in the median, and by about 0.3 e at most, in perchlorates, where our DFT code's match a calculation with all the electrons."}, "notes": ["Sites are numbered by element in the order of the structure's list, and are given only where an element's atoms differ by 0.05 e or more.", "A Bader charge is not an oxidation state: in a salt it's usually smaller, and in an alloy it also counts how the atoms share the space.", "Our own script averages the atoms' charges, and gives any maximum of the density on a bond between two like atoms of a non-metal or metalloid to those atoms.", "Electrons between the atoms, as in an electride, count as an atom's unless the density has a maximum there.", "The remaining notes are on the crystal's structure and ground state.", "r²SCAN puts the magnetic metals Cr, Fe and Co too low in energy beside many of their compounds, so one that has been made can seem unstable, most of all where that element is among its competing phases.", "r²SCAN can give a metal moments that are too large, or that the real one lacks, and can choose the wrong order."], "caution": "The crystal's structure or ground state is in some doubt; see the notes after the results.", "structure": {"cell": {"a": 8.325, "b": 12.337, "c": 6.229, "beta": 104.87}, "sites": [["Y", "8f", 0.1035, 0.1707, 0.0363], ["Y", "8f", 0.2079, 0.4201, 0.4179], ["Co", "4e", 0, 0.0032, 0.25], ["Zn", "4e", 0, 0.6292, 0.25]], "relaxed_in": "r²SCAN", "starting_structure": "a calculated one from the Alexandria database"}, "values": {"mean_charges_e": {"Y": 1.13, "Co": -2.33, "Zn": -2.2}, "charges_of_unlike_sites_e": {"Y1": 1.02, "Y2": 1.24}, "mean_basin_volumes_Å3": {"Y": 21.9, "Co": 28.8, "Zn": 38.3}}, "ground_state": {"method": "r²SCAN", "program": "our DFT code", "energy_above_hull_meV_per_atom": 52, "magnetic_order": "antiferromagnetic"}, "notes_on_the_results": {"notes": ["The remaining notes are on the crystal's structure and ground state.", "In its magnetic order, a distortion shifts atoms by up to 0.02 Å, which is averaged out in the structure that is given."]}, "run_times": {"this_property": ["Our DFT code, r²SCAN single point with Bader charges (24 atoms, 162 k-points, spin-polarised): 3.9 min on 16 vCPUs (AMD EPYC)."]}}